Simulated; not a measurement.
{"formula": "CaMgTl2", "space_group": "Fm-3m", "property": "plasma frequency and Fermi velocity", "method": {"name": "r²SCAN", "program": "The DFT code and BoltzTraP2 26.3.1", "known_error": "In our tests on 28 metals, its plasma frequencies missed the measured ones by 13% in the median and were mostly too high, most of all in the magnets Fe and FeSn, at 1.7 and 2.6 times the measured."}, "caution": "Some of these results are doubtful; see the notes after them.", "structure": {"cell": {"a": 7.46}, "sites": [["Ca", "4a", 0, 0, 0], ["Mg", "4b", 0.5, 0.5, 0.5], ["Tl", "8c", 0.25, 0.25, 0.25]], "relaxed_in": "r²SCAN", "starting_structure": "a calculated one from the Materials Project"}, "values": {"plasma_frequency_eV": null, "rms_fermi_velocity_1e5_m_per_s": null, "resistivity_times_mean_free_path_1e-16_ohm_m2": null}, "ground_state": {"method": "r²SCAN", "program": "dft", "energy_above_hull_meV_per_atom": 0, "magnetic_order": "none"}, "notes_on_the_results": {"notes": ["The sums over the Fermi surface are at 300 K, without spin–orbit coupling. The plasma frequency is Drude's, unscreened. All electrons are taken to have one mean free path λ, which isn't calculated. Correlations that make electrons heavier are left out. The figures below failed a check, so they are only a guide, and aren't given as values.", "The plasma frequency is 4.85 eV in all directions. The root-mean-square velocity is 9.13 × 10⁵ m/s. On their own k-mesh, these sums have 0.28 states per eV and atom at the Fermi level.", "The resistivity times λ is 20.9 × 10⁻¹⁶ Ω m² in all directions.", "These figures aren't settled: between the two densest k-meshes that were used, the plasma frequency differs by 6%.", "These figures fail our check of the slopes at some points, where the interpolated ones are about 8% too shallow."]}, "run_times": {"this_property": ["r²SCAN single point with band energies, 10 runs (4 atoms, 432 k-points): from 7 s (bands at 35 k-points) to 20 s (bands at 320 k-points) on 4 vCPUs (Intel Xeon), summing to 2.1 min.", "r²SCAN single point with band energies, 4 runs (4 atoms, 432 k-points): from 9 s (bands at 1,140 k-points) to 28 s (bands at 4,218 k-points) on 16 vCPUs (Intel Xeon), summing to 88 s.", "BoltzTraP2, band interpolation and Boltzmann transport, 6 runs (4 atoms, 4 bands): from 9 s (35 irreducible k-points) to 2.1 min (3,107 irreducible k-points) on 4 vCPUs (Intel Xeon), summing to 3.1 min.", "BoltzTraP2, band interpolation and Boltzmann transport (4 atoms, 4 bands, 8,436 irreducible k-points): 13 min on 32 vCPUs (Intel Xeon).", "Together these used 7.7 vCPU-hours."]}}